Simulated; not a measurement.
{"formula": "MnAl2Br2Cl6", "space_group": "C2/m", "property": "band gap", "method": {"name": "HSE06, without phonons or spin–orbit coupling", "program": "dft"}, "notes": ["Whether the gap is direct is judged in the zone of the magnetic cell, which is twice as large as the crystal's primitive cell and folds its bands.", "Excitations within a partly filled d shell can absorb light far below this gap.", "The remaining notes are on the crystal's structure and ground state.", "r²SCAN+U+rVV10 can choose the wrong magnetic order, or give one to a crystal that really has none."], "caution": "The crystal's structure or ground state is in some doubt; see the notes after the results.", "structure": {"cell": {"a": 12.827, "b": 7.712, "c": 6.151, "beta": 93.64}, "sites": [["Mn", "2a", 0, 0, 0], ["Al", "4i", 0.1782, 0, 0.6394], ["Br", "4i", 0.1784, 0, 0.2626], ["Cl", "4i", 0.3352, 0, 0.7578], ["Cl", "8j", 0.0876, 0.2161, 0.7572]], "relaxed_in": "r²SCAN+U+rVV10 (U = 1.7 eV on Mn)", "starting_structure": "a calculated one from the Open Quantum Materials Database"}, "values": {"band_gap_eV": 5.31, "gap_type": "indirect", "least_direct_gap_eV": 5.35, "sizes_of_the_largest_moments_within_atomic_spheres_μB": {"Mn": 4.5}}, "ground_state": {"method": "r²SCAN+U+rVV10", "program": "dft", "energy_above_hull_meV_per_atom": 48, "band_gap_eV": 4.48, "magnetic_order": "antiferromagnetic"}, "notes_on_the_results": {"notes": ["The remaining notes are on the crystal's structure and ground state.", "The crystal's relaxation moved far from the starting structure."], "on_the_method": {"known_error": "We have no test on such salts of divalent manganese, and in our tests on ten ionic halides without moments, to which it gave 4 to 6 eV, HSE06 was 1.1 to 2.6 eV narrower than the measured band gap."}}, "run_times": {"this_property": ["HSE06 single point with band energies (22 atoms, 12 k-points, bands at 5 k-points, spin-polarised): 1.8 min on 16 vCPUs (Intel Xeon)."]}}